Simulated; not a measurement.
{"formula": "Tb4Bi3", "space_group": "I-43d", "property": "surface energy and work function", "of": {"face": "(2 1 1)", "terminations": ["half a plane of Tb, with Tb at 0.56 Å and Bi at 1.04 Å beneath it as cut", "half a plane of Tb, with Tb at 0.23 Å and Bi at 1.35 Å beneath it as cut"]}, "method": {"name": "r²SCAN+rVV10 on a slab", "program": "our DFT code", "known_error": "In our r²SCAN tests on four faces of Fe and Ni, work functions were 0.25 to 1.0 eV too low, and Fe's mean surface energy matched measurement; other magnets' are untested."}, "notes": ["The slab was started in the crystal's magnetic order, and no other was tried at the face.", "The surface stress is rough: in our test on one face of a metal, it went from 0.8 to 1.9 N/m with the mesh and the thickness.", "The moments are sizes, for each element's outermost atoms, however deep those lie. Each is within a sphere whose radius is about 0.4 of its atom's shortest bond, so a change in that bond at the face changes the value by that alone.", "The cut leaves half of one plane on each side, and a face that ends in a whole plane can have very different values.", "The cut breaks 18.7 Tb–Bi (3.14 to 3.34 Å) and 8.4 Tb–Tb (3.58 Å) bonds per nm², for the two new faces together.", "The slab's two sides differ, so its energy and stress are their means, and any pair of numbers is in the order of the terminations.", "The slab is bare and stoichiometric. A learned potential (PET-OMat) chose its cut and starting positions, from which r²SCAN+rVV10 relaxed it, with its middle held. A reconstruction may have been missed, and no other thickness was tried.", "The values leave out spin–orbit coupling.", "The remaining notes are on the crystal's structure and ground state.", "Tb is calculated as trivalent, with its 4f electrons held in the core, so their moment and levels are left out. Its PAW file is pslibrary's, regenerated with an added f projector that was set by agreement with VASP.", "The ground state's values with spin–orbit coupling are our DFT code's without it, plus the changes that VASP finds in r²SCAN, since our DFT code can't add it with our PAW files that hold 4f electrons in the core."], "caution": "The crystal's structure or ground state is in some doubt; see the notes after the results.", "structure": {"cell": {"a": 9.352}, "sites": [["Tb", "16c", 0.0731, 0.0731, 0.0731], ["Bi", "12a", 0.375, 0, 0.25]], "relaxed_in": "r²SCAN+rVV10", "starting_structure": "a calculated one from the Materials Project", "slab": {"atoms": 84, "thickness_A": 11.5, "surface_cell": {"a": 13.23, "b": 16.2, "gamma": 90.0}}}, "values": {"mean_surface_energy_J_per_m2": 1.1, "work_function_eV": [2.93, 2.78], "mean_tensile_surface_stress_averaged_over_directions_N_per_m": 0.4, "outer_atoms_move_out_from_slab_middle_A": [{"Tb": -0.42}, {"Tb": -0.24}], "moment_within_spheres_of_topmost_atoms_μB": [{"Tb": 0.32}, {"Tb": 0.53}], "their_moment_within_spheres_in_the_crystal_μB": [{"Tb": 0.31}, {"Tb": 0.31}]}, "ground_state": {"method": "r²SCAN+rVV10", "program": "our DFT code", "energy_above_hull_meV_per_atom": 43, "magnetic_order_without_4f_moments": "ferromagnetic"}, "notes_on_the_results": {"notes": ["Another cut of this face gives 1.11 J/m², as the mean of its two sides.", "The remaining notes are on the crystal's structure and ground state.", "DFT often gives a metal weak moments, outside its 4f shells, that the real one lacks, so this one's may not be real. In the real crystal, ordered 4f spins can induce such weak moments, and set their order."]}, "run_times": {"this_property": ["The learned potential PET-OMat, first guess at the structure, which DFT may not use (14 atoms): 11 s on 4 vCPUs (AMD EPYC).", "The learned potential PET-OMat, screening and relaxations of candidate slabs, 5 runs: from 50 s (at most 96 atoms, 1 face) to 2.2 min (at most 96 atoms, 7 faces) on 16 vCPUs (AMD EPYC), summing to 6.6 min.", "Our DFT code, r²SCAN+rVV10 relaxation in a fixed cell, 6 runs (spin-polarised, cell with vacuum, 5 steps): from 3.2 min (42 atoms, 16 k-points) to 12 min (56 atoms, 15 k-points) on 16 vCPUs (AMD EPYC), summing to 38 min.", "Our DFT code, r²SCAN+rVV10 relaxation in a fixed cell, 2 runs (84 atoms, spin-polarised, cell with vacuum): 22 min (9 k-points, 5 steps) and 26 min (8 k-points, 8 steps) on 32 vCPUs.", "Our DFT code, r²SCAN+rVV10 single point, 11 runs (spin-polarised): from 3.1 min (14 atoms, 490 k-points) to 27 min (56 atoms, 28 k-points, cell with vacuum) on 16 vCPUs (AMD EPYC), summing to 1.8 h.", "Our DFT code, r²SCAN+rVV10 single point, 3 runs (spin-polarised): from 6.3 min (28 atoms, 340 k-points) to 42 min (84 atoms, 20 k-points, cell with vacuum) on 32 vCPUs, summing to 66 min.", "Together these used 102 vCPU-hours.", "These runs were for 8 cuts of its faces together."]}}